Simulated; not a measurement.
{"material": "amorphous B₄₇Si₃₁Ge₂₂ oxide", "family": "silicate glasses and oxynitrides", "design": {"base": "B", "second": "Ge", "second_percent": 22, "third": "Si", "third_percent": 31, "fourth": null, "fourth_percent": 0, "nitrogen": 0}, "nominal_atomic_percent": {"B": 17.0, "Ge": 7.96, "O": 63.83, "Si": 11.21}, "method": "One cell of this glass, which learned potentials quenched from the melt and DFT then relaxed. One cell's values scatter about the glass's. Springs kept the hot anions from pairing. So fast a quench leaves more disorder than a real glass has, and the composition may really crystallise or unmix. VASP then calculated the cells in r²SCAN+rVV10 at one k-point, without spin. A cell counts as relaxed if no force is over 0.15 eV/Å. A learned potential proposes how the ions follow a strain or a field, and directions in which it slides are pinned. That can leave one cell's modulus a fifth too high. The moduli are Voigt's averages, an upper bound. Neighbours are counted within 1.32 times the cation's usual distance to its three nearest anions, and their means are over the cations. The mean bond length averages each kind of bond's median. The formation energy is from the elements' crystals and molecules, whose runs had their own cutoff and k-meshes, with no correction. The electrons' responses are plain r²SCAN's. The spectrum is of independent electrons on a finer mesh, with the empty bands raised by HSE06's shift. Tauc's line is fitted where α is 30,000 to 200,000 per cm, and no gap is given where it ends well below the cells' lowest transitions. The index is at 633 nm, from ε∞ in a finite field, with that spectrum's dispersion.", "check_against_measurements": {"summary": "Against measurements on dense films and bulk glasses of oxides and oxynitrides, this method's mean error, and its root-mean-square error in a change, were: density 1% low and 5% (45 cases); Young's modulus 18% low and 21% (29 cases); index 1% high and 3% (34 cases); dielectric constant κ 3% low and 37% (76 cases); Tauc gap 13% low and 23% (31 cases, and 1 with no value). Over amorphous materials of all sorts, they were 1% high and 2% for 50 bond lengths, and 1% high and 13% for 53 coordination numbers. No formation energy or thermal conductivity was compared.", "properties": {"density": {"bar": "met", "least_change_taken_as_resolved": "12%"}, "Young's modulus": {"bar": "missed, with an error in a change of 21% (23% among films), against a bar of 11% and 64% for predicting no change", "least_change_taken_as_resolved": "26%"}, "refractive index": {"bar": "missed, with an error in a change of 4.1% among films, against a bar of 3.5% and 19% for predicting no change", "least_change_taken_as_resolved": "7%"}, "dielectric constant κ": {"bar": "missed, with an error in a change of 37% (45% among films), against a bar of 15% and 90% for predicting no change", "least_change_taken_as_resolved": "57%"}, "Tauc gap": {"bar": "missed, with an error in a change of 23%, against a bar of 9% and 39% for predicting no change", "least_change_taken_as_resolved": "26%"}, "mean bond length": {"bar": "missed, with an error in a change of 2.7% among films, against a bar of 2% and 22% for predicting no change", "least_change_taken_as_resolved": "4%"}, "mean coordination number": {"bar": "missed, with an error in a change of 13% (15% among films), against a bar of 10% and 69% for predicting no change", "least_change_taken_as_resolved": "17%"}}}, "atoms_in_the_cell": {"B": 16, "Ge": 8, "O": 62, "Si": 11}, "density_g_per_cm3": 2.377, "youngs_modulus_gpa": 34.09, "mean_coordination": 3.543, "mean_bond_length_angstrom": 1.555, "formation_energy_ev_per_atom": -2.472, "bulk_modulus_gpa": 23.105, "shear_modulus_gpa": 13.591, "failures": [], "structure_from_the_learned_potential": {"cubic_cell_side_angstrom": 11.287, "positions_angstrom": {"B": [[8.126, 2.098, 1.508], [2.866, 3.091, 7.725], [7.315, 8.668, 9.995], [4.833, 0.323, 3.98], [1.226, 1.875, 2.522], [4.342, 7.374, 1.534], [6.084, 0.835, 1.232], [10.107, 3.68, 5.913], [0.249, 3.491, 10.117], [5.963, 5.509, 6.552], [3.506, 1.309, 3.261], [7.77, 9.237, 7.536], [4.93, 4.627, 10.219], [5.82, 5.696, 2.151], [0.982, 9.717, 9.759], [8.693, 8.113, 5.541]], "Ge": [[1.628, 1.184, 9.692], [4.362, 1.997, 10.697], [5.24, 1.7, 7.703], [1.838, 7.044, 2.678], [0.209, 8.363, 5.04], [0.589, 4.508, 1.493], [9.378, 6.43, 1.194], [9.126, 1.882, 4.046]], "O": [[6.246, 4.335, 10.47], [0.404, 9.886, 4.247], [5.388, 1.929, 0.799], [0.667, 0.659, 2.718], [7.185, 9.363, 11.164], [5.17, 7.93, 8.193], [11.136, 4.472, 6.316], [3.435, 7.696, 2.486], [2.563, 2.105, 2.752], [0.908, 8.058, 1.628], [1.28, 7.172, 4.326], [0.367, 2.151, 10.422], [0.359, 9.779, 10.967], [4.784, 6.064, 1.335], [7.989, 2.86, 0.386], [10.549, 5.477, 2.057], [4.174, 3.046, 7.319], [1.967, 5.389, 2.108], [0.654, 6.301, 8.041], [0.541, 8.616, 6.715], [2.875, 1.114, 10.931], [6.913, 10.034, 6.838], [4.651, 5.833, 9.655], [8.476, 5.443, 0.089], [4.898, 8.361, 0.771], [6.758, 8.965, 2.512], [0.452, 4.48, 11.035], [4.858, 1.629, 3.479], [7.513, 7.978, 4.854], [4.747, 0.247, 6.88], [3.946, 3.687, 10.388], [1.26, 10.886, 9.096], [6.637, 4.66, 1.81], [8.683, 8.469, 6.866], [6.527, 5.715, 7.802], [2.188, 4.242, 7.496], [5.794, 10.912, 4.595], [11.235, 3.854, 8.84], [6.925, 7.342, 9.956], [7.604, 2.248, 4.807], [0.455, 2.896, 2.089], [6.82, 2.289, 7.289], [7.809, 9.303, 8.9], [1.335, 8.526, 9.198], [9.045, 2.49, 2.419], [8.514, 7.041, 2.55], [4.571, 9.035, 5.948], [6.422, 4.478, 5.78], [9.961, 7.824, 0.316], [2.818, 7.459, 7.176], [8.88, 3.799, 6.506], [10.364, 2.79, 4.9], [3.48, 11.285, 3.75], [7.361, 0.976, 1.704], [5.509, 10.887, 1.193], [5.28, 1.298, 9.393], [6.078, 6.488, 3.242], [9.847, 7.823, 4.884], [9.62, 0.212, 3.973], [2.312, 1.97, 8.29], [4.971, 6.35, 6.098], [10.386, 9.952, 1.942]], "Si": [[7.406, 3.222, 6.103], [7.332, 4.329, 0.371], [4.356, 7.686, 6.806], [10.897, 10.831, 3.21], [5.861, 6.675, 8.948], [6.112, 9.385, 1.093], [11.044, 8.897, 0.894], [1.358, 7.731, 7.79], [7.231, 7.628, 3.294], [0.653, 4.737, 7.685], [5.522, 10.338, 6.097]]}}, "structure_relaxed_by_dft": {"cubic_cell_side_angstrom": 11.281, "positions_angstrom": {"B": [[8.136, 2.103, 1.489], [2.875, 3.101, 7.739], [7.317, 8.654, 10.004], [4.845, 0.324, 3.981], [1.227, 1.86, 2.5], [4.341, 7.359, 1.528], [6.094, 0.838, 1.234], [10.1, 3.689, 5.892], [0.246, 3.501, 10.116], [5.942, 5.504, 6.544], [3.517, 1.301, 3.23], [7.774, 9.229, 7.54], [4.908, 4.627, 10.218], [5.814, 5.672, 2.137], [0.983, 9.716, 9.767], [8.688, 8.092, 5.54]], "Ge": [[1.631, 1.19, 9.698], [4.359, 1.996, 10.708], [5.245, 1.702, 7.709], [1.839, 7.035, 2.69], [0.208, 8.37, 5.046], [0.582, 4.498, 1.501], [9.371, 6.421, 1.185], [9.117, 1.894, 4.027]], "O": [[6.231, 4.328, 10.452], [0.402, 9.893, 4.255], [5.396, 1.938, 0.808], [0.665, 0.645, 2.702], [7.207, 9.341, 11.182], [5.165, 7.932, 8.185], [11.133, 4.469, 6.31], [3.433, 7.692, 2.48], [2.574, 2.088, 2.702], [0.9, 8.035, 1.634], [1.286, 7.176, 4.341], [0.37, 2.159, 10.426], [0.369, 9.782, 10.982], [4.773, 6.044, 1.326], [7.997, 2.852, 0.356], [10.529, 5.463, 2.067], [4.187, 3.056, 7.332], [1.961, 5.378, 2.121], [0.652, 6.305, 8.025], [0.524, 8.629, 6.725], [2.872, 1.108, 10.945], [6.922, 10.035, 6.841], [4.63, 5.838, 9.66], [8.465, 5.441, 0.075], [4.917, 8.345, 0.776], [6.742, 8.966, 2.538], [0.449, 4.494, 11.036], [4.875, 1.624, 3.451], [7.505, 7.942, 4.859], [4.749, 0.249, 6.882], [3.926, 3.684, 10.393], [1.27, 10.883, 9.101], [6.633, 4.635, 1.792], [8.678, 8.451, 6.865], [6.496, 5.705, 7.8], [2.188, 4.245, 7.509], [5.813, 10.924, 4.603], [11.226, 3.861, 8.838], [6.906, 7.333, 9.96], [7.591, 2.248, 4.794], [0.446, 2.884, 2.088], [6.825, 2.289, 7.283], [7.801, 9.289, 8.904], [1.323, 8.521, 9.205], [9.046, 2.516, 2.403], [8.505, 7.053, 2.531], [4.59, 9.035, 5.934], [6.403, 4.474, 5.771], [9.96, 7.813, 0.301], [2.809, 7.485, 7.166], [8.868, 3.81, 6.483], [10.357, 2.807, 4.87], [3.489, 11.277, 3.749], [7.373, 0.98, 1.703], [5.516, 10.883, 1.19], [5.284, 1.3, 9.401], [6.078, 6.47, 3.226], [9.844, 7.821, 4.87], [9.609, 0.221, 3.963], [2.334, 1.969, 8.304], [4.954, 6.352, 6.088], [10.368, 9.927, 1.952]], "Si": [[7.398, 3.224, 6.089], [7.327, 4.316, 0.349], [4.347, 7.694, 6.797], [10.884, 10.824, 3.205], [5.842, 6.673, 8.948], [6.119, 9.379, 1.105], [11.035, 8.886, 0.898], [1.349, 7.738, 7.792], [7.222, 7.616, 3.295], [0.649, 4.74, 7.679], [5.535, 10.339, 6.099]]}}, "run_times": ["melt and quench on the learned potential PET-MAD-S 1.6 (with VASP's single points, to correct its pressure), 6 runs (97 to 102 atoms): 6,222 to 14,316 s each on 4 vCPUs (AMD EPYC, Intel Xeon).", "r²SCAN+rVV10 relaxation in VASP, 6 runs (97 to 102 atoms): 396 to 1,467 s each on 16 vCPUs (AMD EPYC, Intel Xeon).", "r²SCAN response to a field in VASP, 4 runs (97 to 102 atoms): 869 to 2,506 s each on 16 vCPUs (AMD EPYC, Intel Xeon).", "r²SCAN response to a field in VASP (again, by damped steps, as the Born charges had missed their sum rule) (97 atoms): 1,214 s on 16 vCPUs (Intel Xeon).", "r²SCAN+rVV10 force constants in VASP, 4 runs (97 to 102 atoms): 873 to 1,957 s each on 16 vCPUs (AMD EPYC, Intel Xeon).", "r²SCAN+rVV10 elastic constants in VASP, 6 runs (97 to 102 atoms): 2,163 to 4,188 s each on 16 vCPUs (AMD EPYC).", "HSE06 levels in VASP, 4 runs (97 to 102 atoms): 144 to 227 s each on 16 vCPUs (AMD EPYC, Intel Xeon).", "r²SCAN optical spectrum in VASP, 4 runs (97 to 102 atoms): 573 to 974 s each on 16 vCPUs (AMD EPYC, Intel Xeon)."]}